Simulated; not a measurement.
{"conductor": "NiSi (MnP type)", "space_group": "Pnma (62)", "shape": "a free-standing (001) film with both faces ending in Si that, as cut, lies 0.59 Å above the next layer, of Ni", "atoms_in_the_bare_cut's_repeat": "Ni6Si6", "cover_on_the_upper_face": "N", "nominal_thickness_nm_at_r²SCAN's_lattice": 0.84, "series": ["The (001) films of NiSi (MnP type) with both faces ending in Si that, as cut, lies 0.59 Å above the next layer, of Ni, with N on the upper face", "Covers on the 0.84 nm (001) film of NiSi (MnP type) with both faces ending in Si that, as cut, lies 0.59 Å above the next layer, of Ni"], "about": "The ballistic conductance counts the channels that are open along the current, with the atoms at rest. It's the most that this perfect periodic structure could pass, with ideal contacts, and isn't a resistivity: a real line conducts far less once it's longer than a mean free path, and roughness can scatter its surface's states most.", "method": "Plane-wave PAW DFT in VASP, in r²SCAN, PBEsol and RPBE, at 450 eV, with the datasets N, Si and Ni, about 13 Å of vacuum and no dipole correction. The structure is r²SCAN's, and in PBEsol and RPBE it's scaled evenly to that method's own bulk volume, without being relaxed again. The self-consistent run, which gives the work function, has a Gaussian smearing of 0.06 eV, and k-points that span 60 Å or more. In its fixed potential we took the bands and their slopes at 1094 k-points in r²SCAN, on a mesh that is 3 times as fine near the Fermi level. Our own script then continued each level linearly across its cell of that mesh, found the chemical potential at 300 K, and averaged the number of open channels over the electrons' energies. The bulk's values are calculated likewise, along the same direction. The nominal thickness is that of a layer that holds the conductor's atoms at the bulk's mean volume for an atom. The adsorption energy is over the bare film and half of a molecule of N2, at 0 K and with no zero-point energy, so a negative one binds. 1 fΩ m² is 10⁻¹⁵ Ω m², and one quantum is 77.5 µS.", "structure_found_by": "It's a flat cut through the crystal. It keeps r²SCAN's bulk lattice along its plane, in the shortest repeat. PBEsol relaxed all its atoms, both as cut and from a shaken start with no symmetry. The shaken one ended no lower, to within 5 meV, so r²SCAN then relaxed the other. Longer repeats and other packings weren't searched, so it needn't be the lowest form, and a real film might reconstruct or break up. One N atom in each repeat was then set on the upper face at 6 places in turn, and the whole film was shaken and relaxed in PBEsol. Those ended up to 0.59 eV apart, and r²SCAN relaxed the lowest, in any symmetry that it nearly had and that cost it no energy. Other coverages, other orders and starts beneath the face weren't tried. The cover has one atom in each repeat of the bare film, or 5.9 per nm². It's perfectly ordered, so it changes the bands but scatters nothing. Its atoms lie 3.3 Å apart, in rows that are 5.1 Å apart and run at 0° to [010] and 90° to [100]. r²SCAN's relaxation has 0.1 eV of smearing, and k-points that span 40 Å or more. With those it also tried a start with parallel moments and one with mixed signs. No moment of 0.1 μB stayed that lowers the cell by 3 meV, so the final runs start with no spin. r²SCAN was also searched again with its final run's settings, from parallel and mixed moments, and the lowest settled state is taken if it's over 3 meV lower, in that method alone and with no further relaxation. Another magnetic order may be lower still. The bare film, with which it's compared, is magnetic in r²SCAN.", "tests": "Our sums gave free electrons' exact conductance within 1% in one, two and three dimensions, but they can miscount at a node or a small gap, usually upwards, unless the mesh there is very fine. Several metals' bulk conductances are within about 1% of those that a second code, our DFT code, gave by another method, and CoSi's and CuAl2's within 3%. A finer mesh moved most tested bulks' by at most about 1%. In seven films, of Cu, Ru, Mo, NiAl, MoP, CoSi and NbAs, a cutoff of 600 eV, 5 Å more vacuum, denser k-points or a finer mesh for the bands moved r²SCAN's conductance by at most 1.1%, its excess energy by 0.4% and its work function by 0.03 eV (0.7%). ", "lab_check": "The conductance hasn't been checked against measurements. The work functions missed our check, on 24 clean faces of ten elements, in films of 1.5 nm or more, against Derry, Kern and Worth's recommended values (as arXiv:1902.07811 quotes them). On average r²SCAN's were 0.28 eV (5.9%) off, PBEsol's 0.20 eV (4.2%) and RPBE's 0.41 eV (8.7%), mostly too low, where our mark was 5%. Their changes between faces were 38 to 43% off, against a mark of 35%, though about 89% had the right sign.", "doubts": ["Some of these results are doubtful; see the notes after them."], "results": {"r²SCAN": {"ballistic_conductance_along": {"[010]": {"in_quanta_of_2e2_over_h_per_nm_of_width": 7.47, "per_area_of_the_cross_section_per_fOhm_m2": 0.693, "the_bulk's_per_fOhm_m2": 0.566, "over_the_bulk's": 1.22, "over_the_bare_film's": 1.18, "quanta_with_the_chemical_potential_shifted_by_eV": {"-0.2": 6.84, "-0.1": 7.64, "+0.1": 6.71, "+0.2": 6.25}, "percent_in_the_up_spin": 53, "conductivity_over_the_bulk's_if_all_states_had_one_lifetime": 0.926}, "[100]": {"in_quanta_of_2e2_over_h_per_nm_of_width": 4.51, "per_area_of_the_cross_section_per_fOhm_m2": 0.418, "the_bulk's_per_fOhm_m2": 0.647, "over_the_bulk's": 0.646, "over_the_bare_film's": 1.0, "quanta_with_the_chemical_potential_shifted_by_eV": {"-0.2": 3.96, "-0.1": 4.43, "+0.1": 4.5, "+0.2": 4.95}, "percent_in_the_up_spin": 46, "conductivity_over_the_bulk's_if_all_states_had_one_lifetime": 0.307}}, "density_of_states_at_the_chemical_potential_per_eV_and_atom_of_the_conductor": 0.396, "the_bulk's_density_of_states": 0.248, "mean_of_the_two_faces'_work_functions_eV": 4.71, "adsorption_energy_eV_per_atom": -0.15, "moments_in_the_atoms'_spheres_muB": {"least": -0.02, "most": 0.06, "sum": 0.09}, "another_state_of_the_spins": {"from": "the relaxation's own state, so the values above are from larger starting moments", "the_cell's_energy_over_the_state_above_eV": 0.004, "moments_muB": "none", "conductance_per_area_per_fOhm_m2": {"[010]": 0.664, "[100]": 0.443}}}, "PBEsol": {"lengths_scaled_by": 0.9976, "ballistic_conductance_along": {"[010]": {"in_quanta_of_2e2_over_h_per_nm_of_width": 7.43, "per_area_of_the_cross_section_per_fOhm_m2": 0.69, "the_bulk's_per_fOhm_m2": 0.577, "over_the_bulk's": 1.2, "over_the_bare_film's": 1.08, "quanta_with_the_chemical_potential_shifted_by_eV": {"-0.2": 6.89, "-0.1": 7.34, "+0.1": 7.29, "+0.2": 6.82}, "conductivity_over_the_bulk's_if_all_states_had_one_lifetime": 0.912}, "[100]": {"in_quanta_of_2e2_over_h_per_nm_of_width": 4.75, "per_area_of_the_cross_section_per_fOhm_m2": 0.441, "the_bulk's_per_fOhm_m2": 0.654, "over_the_bulk's": 0.675, "over_the_bare_film's": 0.902, "quanta_with_the_chemical_potential_shifted_by_eV": {"-0.2": 4.0, "-0.1": 4.58, "+0.1": 4.43, "+0.2": 5.11}, "conductivity_over_the_bulk's_if_all_states_had_one_lifetime": 0.302}}, "density_of_states_at_the_chemical_potential_per_eV_and_atom_of_the_conductor": 0.476, "the_bulk's_density_of_states": 0.258, "mean_of_the_two_faces'_work_functions_eV": 4.72, "adsorption_energy_eV_per_atom": -0.23}, "RPBE": {"lengths_scaled_by": 1.0158, "ballistic_conductance_along": {"[010]": {"in_quanta_of_2e2_over_h_per_nm_of_width": 7.36, "per_area_of_the_cross_section_per_fOhm_m2": 0.672, "the_bulk's_per_fOhm_m2": 0.563, "over_the_bulk's": 1.19, "over_the_bare_film's": 1.06, "quanta_with_the_chemical_potential_shifted_by_eV": {"-0.2": 7.11, "-0.1": 7.12, "+0.1": 7.01, "+0.2": 6.66}, "conductivity_over_the_bulk's_if_all_states_had_one_lifetime": 0.884}, "[100]": {"in_quanta_of_2e2_over_h_per_nm_of_width": 4.54, "per_area_of_the_cross_section_per_fOhm_m2": 0.415, "the_bulk's_per_fOhm_m2": 0.637, "over_the_bulk's": 0.65, "over_the_bare_film's": 0.842, "quanta_with_the_chemical_potential_shifted_by_eV": {"-0.2": 3.67, "-0.1": 4.27, "+0.1": 4.18, "+0.2": 4.67}, "conductivity_over_the_bulk's_if_all_states_had_one_lifetime": 0.27}}, "density_of_states_at_the_chemical_potential_per_eV_and_atom_of_the_conductor": 0.513, "the_bulk's_density_of_states": 0.276, "mean_of_the_two_faces'_work_functions_eV": 4.64, "adsorption_energy_eV_per_atom": 0.24}}, "agreement_on_the_conductance_per_area": {"[010]": {"range_across_methods_as_percent_of_their_mean": 3, "it_is": "above the bulk's in every method"}, "[100]": {"range_across_methods_as_percent_of_their_mean": 6, "it_is": "below the bulk's in every method"}}, "inside_the_film": {"about": "In r²SCAN. The shares of the conductance along [010] weigh each state by its projections on the atoms' spheres, which favour d orbitals.", "layers": 12, "spacings_of_the_top_layers_in_the_bulk_and_here_A": [[0.588, 0.776], [0.681, 0.64], [0.588, 0.492]], "the_cover": {"atoms_per_nm2": 5.9, "height_over_the_conductor's_highest_atom_A": 0.58, "bonds_within_1.25_times_its_shortest_A": {"Si": [1.77, 1.77], "Ni": [2.09]}, "percent_of_the_conductance": 8.2}, "percent_of_the_conductance_by_layer_from_the_top": [["Si", 4.7], ["Ni", 18.6], ["Ni", 14.0], ["Si", 2.6], ["Si", 2.4], ["Ni", 10.0], ["Ni", 8.9], ["Si", 2.6], ["Si", 2.3], ["Ni", 9.5], ["Ni", 11.8], ["Si", 4.5]]}, "structure_in_r²SCAN": {"repeat_A": [[3.3378, 0.0, 0.0], [0.0, 5.1166, 0.0]], "currents'_directions": {"[010]": [1.0, 0.0, 0.0], "[100]": [0.0, -1.0, 0.0]}, "atoms_A": [["Si", 2.503, -1.447, 7.721], ["Ni", 4.172, 0.026, 8.156], ["Ni", 4.172, -2.479, 8.793], ["Si", 2.503, -4.053, 9.295], ["Si", 4.172, -0.801, 10.298], ["Ni", 2.503, -2.392, 10.884], ["Ni", 2.503, 0.171, 11.539], ["Si", 4.172, -3.353, 12.116], ["Si", 2.503, -1.483, 13.118], ["Ni", 4.172, 0.068, 13.61], ["Ni", 4.172, -2.512, 14.25], ["Si", 2.503, -4.032, 15.026], ["N", 0.834, 1.02, 15.606]]}, "notes_on_the_results": {"doubts": ["It has moments in r²SCAN, unlike the bulk in these runs. r²SCAN tends to overestimate a metal's moments, so they may be too large or spurious.", "Only r²SCAN's values are of a state with spin, as the other methods' final runs have none, which is part of their spread.", "In r²SCAN its moments gain under 5 meV, and weren't checked on denser k-points, so the state with no spin may be as low.", "In r²SCAN two starts ended in different states of the spins. "]}, "run_times": ["r²SCAN relaxation of a bulk crystal, in VASP, 2 runs (8 atoms): 88 to 351 s each on 16 vCPUs (AMD EPYC).", "r²SCAN bands of a bulk crystal, in VASP (8 atoms): 718 s on 32 vCPUs (AMD EPYC).", "PBEsol relaxation of a bulk crystal, in VASP, which ended unfinished (8 atoms): 273 s on 16 vCPUs (AMD EPYC).", "PBEsol relaxation of a bulk crystal, in VASP (8 atoms): 122 s on 16 vCPUs (AMD EPYC).", "PBEsol bands of a bulk crystal, in VASP (8 atoms): 364 s on 32 vCPUs (AMD EPYC).", "RPBE relaxation of a bulk crystal, in VASP, which ended unfinished (8 atoms): 314 s on 16 vCPUs (AMD EPYC).", "RPBE relaxation of a bulk crystal, in VASP (8 atoms): 87 s on 16 vCPUs (AMD EPYC).", "RPBE bands of a bulk crystal, in VASP (8 atoms): 421 s on 32 vCPUs (AMD EPYC).", "PBEsol relaxation of a film, in VASP, 9 runs (12 to 13 atoms): 78 to 1,269 s each on 16 vCPUs (AMD EPYC, Intel Xeon).", "r²SCAN relaxation of a film, in VASP, 2 runs (12 to 13 atoms): 621 to 701 s each on 16 vCPUs (AMD EPYC, Intel Xeon).", "r²SCAN single point of a film, in VASP, 9 runs (12 to 13 atoms): 201 to 1,291 s each on 16 vCPUs (AMD EPYC, Intel Xeon).", "r²SCAN bands of a film, in VASP, 4 runs (12 to 13 atoms): 4,848 to 15,839 s each on 16 vCPUs (AMD EPYC, Intel Xeon).", "r²SCAN single point of a bulk crystal, in VASP (8 atoms): 356 s on 16 vCPUs (Intel Xeon).", "PBEsol bands of a film, in VASP, 2 runs (12 to 13 atoms): 2,452 to 2,708 s each on 16 vCPUs (AMD EPYC).", "PBEsol single point of a bulk crystal, in VASP (8 atoms): 287 s on 16 vCPUs (Intel Xeon).", "RPBE bands of a film, in VASP, 2 runs (12 to 13 atoms): 2,523 to 3,042 s each on 16 vCPUs (AMD EPYC, Intel Xeon).", "RPBE single point of a bulk crystal, in VASP (8 atoms): 151 s on 16 vCPUs (AMD EPYC).", "PBEsol relaxation of a film, in VASP, which ended unfinished (13 atoms): 1,196 s on 16 vCPUs (AMD EPYC).", "r²SCAN relaxation of a molecule, in VASP, 2 runs (2 atoms): 21 to 35 s each on 16 vCPUs (AMD EPYC).", "r²SCAN single point of a molecule, in VASP (2 atoms): 20 s on 16 vCPUs (AMD EPYC).", "PBEsol single point of a film, in VASP (12 atoms): 181 s on 16 vCPUs (Intel Xeon).", "PBEsol relaxation of a molecule, in VASP, 2 runs (2 atoms): 8 to 25 s each on 16 vCPUs (AMD EPYC, Intel Xeon).", "PBEsol single point of a molecule, in VASP (2 atoms): 11 s on 16 vCPUs (AMD EPYC).", "RPBE single point of a film, in VASP (12 atoms): 103 s on 16 vCPUs (AMD EPYC).", "RPBE relaxation of a molecule, in VASP, 2 runs (2 atoms): 7 to 18 s each on 16 vCPUs (AMD EPYC, Intel Xeon).", "RPBE single point of a molecule, in VASP (2 atoms): 19 s on 16 vCPUs (AMD EPYC)."]}